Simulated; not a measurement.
{"formula": "Ag4Au3In2", "space_group": "P-1", "property": "optical response and colour of a metal", "method": {"name": "r²SCAN", "program": "dft", "known_error": "In our tests on 21 metals, its reflectance near 633 nm missed the measured one by 4 percentage points in the median, but by 19 to 28 in copper, TiN and AuAl₂, and in an earlier test by 38 in VN."}, "notes": ["The spectrum is that of independent particles, without local fields or spin–orbit coupling. The free electrons' damping isn't calculated, but taken as 0.1 eV. The transitions between bands are smeared by 0.1 eV, and their lifetimes, which would smooth peaks and dips, are left out.", "A reflectance is a flat surface's at normal incidence, and the colour is that of its mirror reflection in daylight. They and ε are means over polarisations. The film is free-standing and has that mean ε, and the sunlight is AM1.5G. The sphere is far smaller than the wavelength, and a value for a range is a mean over photon energy.", "r²SCAN puts the filled d bands of Ag and Au too high, so any transitions from them begin too low, in a true metal by some tenths of an eV.", "The lowest plasmon is taken as the first energy at which ε₁ rises through zero with an ε₂ under 2, or under 5 if that zero is sharp."], "structure": {"cell": {"a": 5.092, "b": 5.092, "c": 7.775, "alpha": 87.9, "beta": 71.17, "gamma": 60.67}, "sites": [["Ag", "2i", 0.3308, 0.3304, 0.9995], ["Ag", "2i", 0.4526, 0.0995, 0.3301], ["Au", "1a", 0, 0, 0], ["Au", "2i", 0.2148, 0.5654, 0.6673], ["In", "2i", 0.1225, 0.7614, 0.3242]], "relaxed_in": "r²SCAN", "starting_structure": "a calculated one from the Alexandria database"}, "values": {"unscreened_plasma_energy_of_free_electrons_eV": 7.06, "least_unscreened_plasma_energy_over_polarisations_eV": 6.45, "polarisation_of_plasmon_and_onset": "in the direction in which the crystal conducts best", "lowest_plasmon_eV": null, "interband_onset_eV": null, "reflectance_percent": {"450 nm": 73, "550 nm": 77, "633 nm": 77, "650 nm": 78}, "permittivity_at_633_nm": {"ε1": -18, "ε2": 14}, "interband_ε2": {"0.5 eV": 121, "0.75 eV": 65, "1 eV": 32, "1.25 eV": 19, "1.5 eV": 15, "2 eV": 13, "3 eV": 5.3, "5 eV": 3.7}, "plasmonic_quality_−ε1/ε2_at_633_nm": 1.3, "colour_CIELAB": {"L*": 90, "a*": -1, "b*": 3, "C*": 3}, "sunlight_absorbed_by_an_opaque_piece_percent": 19, "daylight_through_a_10_nm_film_percent": 28, "width_of_hyperbolic_range_eV": 0.0, "absorption_of_a_small_sphere_in_water_um2_per_um3": {"400 to 700 nm": 18, "700 to 1350 nm": 2.2}, "mean_interband_ε2_from_800_to_2500_nm": 44}, "ground_state": {"method": "r²SCAN", "program": "dft", "energy_above_hull_meV_per_atom": 36, "magnetic_order": "none"}, "notes_on_the_results": {"notes": ["The free electrons' plasma energy is 7.06 eV (7.5 at 44° from b, 7.2 at 32° from a and 6.4 at 48° from c). The plasmon is given for light polarised in the direction in which the crystal conducts best. That polarisation's ε₁ first rises through zero at 8.09 eV, but with an ε₂ of 2.6 that is too damped to count as a plasmon. With such a loss a zero counts only if its width is under a fifth of its energy, and this one's width is more than that energy. That polarisation has no plasmon up to 22 eV.", "For light polarised in the direction in which the crystal conducts best, the ε₂ of the transitions between bands is already over 1 at 0.3 eV, the lowest energy that is looked at, so no onset is given.", "At 633 nm, depending on the polarisation, the reflectance runs from 75 to 80%, a contrast of 5 points.", "The absorption of a small sphere of it in water has no strong, clear peak between 0.5 and 5 eV, but rises to 100 μm² per μm³ by 5 eV. The sphere's plasmon needs ε₁ near −3.5 and a small ε₂.", "From 7.69 eV to 7.90 eV, ε₁ is negative for one polarisation and positive for another. But to count as hyperbolic it has to be larger in size than ε₂ in both, and no such range is 0.05 eV wide. Within that stretch it comes nearest at 7.80 eV, where ε is −0.12 + 2.7i at 23° from a and 0.02 + 2.7i at 51° from c.", "The remaining notes are on the crystal's structure and ground state.", "Another structure of this formula, one from Alexandria in space group C2/m, lies 8 meV per atom below the crystal."]}, "run_times": {"this_property": ["r²SCAN single point with independent-particle optics (9 atoms, 420 k-points, 210-point k-mesh for the optics, 130 bands, k·p interpolation between the k-points): 3.5 min on 16 vCPUs (Intel Xeon)."]}}